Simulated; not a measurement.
{"formula": "NiPd4", "space_group": "I4/mmm", "property": "pair of antisites", "of": {"defect": "Ni and Pd on each other's sites", "charge": 0}, "method": {"name": "r²SCAN supercell, relaxed in a fixed cell", "program": "dft", "known_error": "It wasn't checked against measurement; in our tests larger cells changed it by up to 0.52 eV, and may change it by more where the two atoms aren't neighbours or leave their sites."}, "notes": ["Two nearby atoms of unlike elements, from among Ni and Pd, were exchanged in a ferromagnetic supercell of 60 atoms that repeats every 9.9 Å, and all atoms were relaxed in the fixed cell.", "An element's sites are numbered in the order in which the structure lists them.", "The remaining notes are on the crystal's structure and ground state.", "r²SCAN can give a metal moments that are too large, or that the real one lacks, and can choose the wrong order."], "structure": {"cell": {"a": 2.746, "c": 18.782}, "sites": [["Ni", "2a", 0, 0, 0], ["Pd", "4e", 0, 0, 0.1968], ["Pd", "4e", 0, 0, 0.4103]], "relaxed_in": "r²SCAN", "starting_structure": "a calculated one from the Alexandria database"}, "values": {"energy_to_exchange_two_nearby_atoms_eV": 0.26}, "ground_state": {"method": "r²SCAN", "program": "dft", "energy_above_hull_meV_per_atom": 2, "magnetic_order": "ferromagnetic"}, "notes_on_the_results": {"notes": ["The cheapest pair is Ni–Pd2 (2.57 Å), whose exchange takes 0.26 eV.", "The mean distance to the atoms that were nearest to each site goes from 2.63 to 2.67 Å with Pd on Ni's site (5 Ni and 7 Pd, which end at 2.61 to 2.79 Å) and from 2.70 to 2.67 Å with Ni on Pd2's site (9 Pd and 3 Ni, which end at 2.58 to 2.79 Å).", "The exchanged atoms' moments: Pd +0.3 μB, against +0.4 on its own site; Ni +1.2 μB, against +1.1 on its own site. Each is counted in a sphere whose size follows the atom's shortest bond, so part of a change can come from that. It changes the crystal's net moment by −0.12 μB.", "A learned potential (PET-OMat) gave DFT its first guesses, and found no other low minimum by pushing the atoms around this pair, leaving aside any in which it goes back. Also relaxed: Ni–Pd1 (3.70 Å), 0.06 eV higher."]}, "run_times": {"this_property": ["The learned potential PET-OMat, relaxations of a supercell with an antisite pair (60 atoms, 2 defect positions): 41 s on 16 vCPUs (AMD EPYC).", "r²SCAN relaxation in a fixed cell, 2 runs (60 atoms, 3×3×3 k-mesh, spin-polarised, 4 steps): 7.5 to 16 min each on 16 vCPUs.", "r²SCAN relaxation in a fixed cell (60 atoms, 3×3×3 k-mesh, spin-polarised, 4 steps): 20 s on one H100 GPU.", "r²SCAN single point, 3 runs (60 atoms, 3×3×3 k-mesh, spin-polarised): 5.3 to 6.8 min each on 16 vCPUs, summing to 18 min.", "r²SCAN single point, 4 runs (spin-polarised): from 11 s to 12 s (both of those: 60 atoms, 3×3×3 k-mesh) on one H100 GPU, summing to 44 s.", "r²SCAN single point (5 atoms, 324 k-points, spin-polarised): 37 s on 4 vCPUs (AMD EPYC 9R45).", "r²SCAN single point, 3 runs (60 atoms, 192 k-points, spin-polarised): 16 to 20 min each on 32 vCPUs (AMD EPYC), summing to 53 min.", "Together these used 39 vCPU-hours and 64 s of an H100.", "Its runs, timed or not, include those on the perfect crystal."]}}